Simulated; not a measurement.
{"formula": "ZnGa2TeSe3", "space_group": "P1", "property": "relaxed structure and formation energy", "method": {"name": "r²SCAN+rVV10", "program": "dft", "known_error": "On compounds with a large volume per atom in our tests, it missed measured formation enthalpies by 0.06 eV per atom and volumes by 1.7% on average. Its competing phases and elements may have used one too. Put on one zero, their energies agreed within 0.13 meV per atom in nine of ten, but about one magnetic run in fifty ended in another state."}, "notes": ["A learned potential took the relaxation's first steps, and DFT finished it. No distortion of lower symmetry was looked for, except any that an order of spins or orbitals brings, so the crystal may be unstable against one.", "The values with spin–orbit coupling rest on a further run, with no atom moved. All the others leave it out.", "The hull is built from a list of measured and predicted phases of these elements, in the same method. Most of those were relaxed by a learned potential and then loosely by DFT, which in a few left the potential's cell as it was.", "A label such as Ga1 counts that element's sites, in the structure's order.", "Our list of phases has no other structure of this formula, so none was compared.", "The gap in r²SCAN+rVV10 is typically 20 to 30% too narrow, by our tests.", "With spin–orbit coupling a gap in r²SCAN+rVV10 is usually too narrow, so it needn't be nearer the real one than the gap without."], "structure": {"cell": {"a": 5.637, "b": 5.667, "c": 6.764, "alpha": 113.46, "beta": 113.7, "gamma": 91.03}, "sites": [["Zn", "1a", 0, 0, 0], ["Ga", "1a", 0.5183, 0.486, 0.0026], ["Ga", "1a", 0.7764, 0.2599, 0.5149], ["Te", "1a", 0.3804, 0.8599, 0.284], ["Se", "1a", 0.1441, 0.1124, 0.7433], ["Se", "1a", 0.6214, 0.6186, 0.7418], ["Se", "1a", 0.9036, 0.3896, 0.2647]], "relaxed_in": "r²SCAN+rVV10", "before_relaxation": {"source": "a calculated one from the Open Quantum Materials Database", "space_group": "P1", "cell": {"a": 5.715, "b": 5.738, "c": 6.859, "alpha": 113.43, "beta": 113.66, "gamma": 91.1}, "sites": [["Zn", "1a", 0, 0, 0], ["Ga", "1a", 0.5174, 0.4849, 0.0014], ["Ga", "1a", 0.7751, 0.2586, 0.5139], ["Te", "1a", 0.3786, 0.8577, 0.2835], ["Se", "1a", 0.1438, 0.1103, 0.7409], ["Se", "1a", 0.6202, 0.6187, 0.7399], ["Se", "1a", 0.9044, 0.3908, 0.2643]]}}, "values": {"formation_energy_eV_per_atom": -0.669, "energy_above_hull_meV_per_atom": 13, "cohesive_energy_eV_per_atom": 3.29, "band_gap_eV": 1.73, "gap_is_direct": true, "least_direct_gap_eV": 1.73, "density_g_per_cm3": 5.33, "volume_Å3_per_atom": 25.34, "magnetic_order": "none", "formation_energy_with_spin_orbit_eV_per_atom": -0.666, "band_gap_with_spin_orbit_eV": 1.62, "least_direct_gap_with_spin_orbit_eV": 1.62, "dimensions_of_bonding": 3, "is_polar": true, "nearest_neighbours_Å": {"Ga–Se": 2.42, "Zn–Se": 2.46, "Ga–Te": 2.6}, "neighbours": {"Zn": "3 Se (1 at 2.46 and 2 at 2.47 Å) and 1 Te at 2.62 Å [ZnSe₃Te tetrahedron, angles 106 to 114°]", "Ga1 and Ga2": "3 Se at 2.42 to 2.43 Å and 1 Te at 2.60 Å [GaSe₃Te tetrahedron, angles 104 to 117°]", "Te": "2 Ga at 2.60 Å and 1 Zn at 2.62 Å", "Se1, Se2 and Se3": "2 Ga at 2.42 to 2.43 Å and 1 Zn at 2.46 to 2.47 Å"}, "shortest_distances_of_other_pairs_Å": {"Zn–Ga": 3.89, "Ga–Ga": 3.9}, "lowest_mixture_of_other_formulas": [{"formula": "ZnGa2Se4", "space_group": "I-4", "share_of_atoms": 0.75, "formation_energy_eV_per_atom": -0.76, "structure_is_from": "the Materials Project"}, {"formula": "ZnGa2Te4", "space_group": "I-4", "share_of_atoms": 0.25, "formation_energy_eV_per_atom": -0.447, "structure_is_from": "the Materials Project"}], "energy_above_that_mixture_meV_per_atom": 13}, "notes_on_the_results": {"notes": ["Through its 1 Te and 3 Se, Zn shares corners with 8 Ga. Through its 1 Te and 3 Se, each Ga shares corners with 4 Zn and 4 Ga (Ga–Se/Te–Ga 105 to 108°).", "The formation energy is relative to hcp Zn, α-Ga, trigonal Te and trigonal Se.", "No moments survive from a start with parallel spins.", "The band gap is direct, at Γ."]}, "run_times": {"relaxation_and_ground_state": ["The learned potential PET-MAD, first guess at the structure, which DFT may not use (7 atoms): 14 s on 4 vCPUs (AMD EPYC).", "r²SCAN+rVV10 single point, 2 runs (7 atoms): 17 s (36 k-points) and 26 s (4×4×4 k-mesh, spin-polarised) on 4 vCPUs (AMD EPYC).", "r²SCAN+rVV10 single point (7 atoms, 294 k-points): 13 s on 16 vCPUs (AMD EPYC).", "r²SCAN+rVV10 relaxation (7 atoms, 4×4×4 k-mesh, 5 steps): 10 s on 16 vCPUs (AMD EPYC).", "r²SCAN+rVV10 single point with band energies (7 atoms, 4×4×4 k-mesh, bands at 202 k-points): 14 s on 16 vCPUs (AMD EPYC).", "r²SCAN+rVV10 single point with band energies (7 atoms, 4×4×4 k-mesh, bands at 7 k-points): 20 s on 4 vCPUs (AMD EPYC).", "r²SCAN+rVV10+SOC single point with band energies, 2 runs (7 atoms, 36 k-points): 15 s (bands at 12 k-points) and 15 s (with a search for the band edges over many further k-points) on 16 vCPUs (AMD EPYC).", "Together these used 23 vCPU-minutes."]}}